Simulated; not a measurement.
{"formula": "AgMoCl4", "space_group": "C2/c", "property": "effective masses", "method": {"name": "r²SCAN+U+rVV10 without spin–orbit coupling or phonons, as the bare bands' conductivity masses, averaged over each edge's carriers at 300 K", "program": "The DFT code and BoltzTraP2 26.3.1"}, "notes": ["The layers lie in the bc plane.", "A carrier's mass is the harmonic mean over directions.", "The distance to the next band is the least at one k-point, among the states within 0.1 eV of the edge.", "The masses are averaged over magnetic domains.", "The moments are held in their order, which a real crystal may have lost at 300 K. Another order, even of nearly the same energy, can halve or double a heavy mass.", "These masses can depend strongly on the U, and with the same U two codes differed by a quarter in one of our tests. Real carriers in such a crystal may hop as small polarons, which are left out.", "The remaining notes are on the crystal's structure and ground state.", "r²SCAN+U+rVV10 can choose the wrong magnetic order, or give one to a crystal that really has none."], "caution": "Some of these results are doubtful; see the notes after them.", "structure": {"cell": {"a": 12.422, "b": 7.933, "c": 6.347, "beta": 111.24}, "sites": [["Ag", "4e", 0, 0.1014, 0.25], ["Mo", "4e", 0, 0.6194, 0.25], ["Cl", "8f", 0.1214, 0.1634, 0.9945], ["Cl", "8f", 0.1211, 0.3968, 0.5122]], "relaxed_in": "r²SCAN+U+rVV10 (U = 2.7 eV on Mo)", "starting_structure": "a calculated one from the Alexandria database"}, "values": {"electron_mass_mₑ": 3.6, "electron_masses_by_direction_mₑ": {"at 9° from a": 2.5, "at 9° from the normal to the ab plane": 4.5, "along b": 4.7}, "electron_mass_within_layers_mₑ": 4.5, "electron_density_of_states_mass_mₑ": 3.5, "effective_density_of_conduction_states_at_300_K_per_cm3": 1.6e+20, "distance_to_the_next_conduction_band_of_its_spin_eV": 0.02, "hole_mass_mₑ": 3.9, "hole_masses_by_direction_mₑ": {"at 20° from a": 2.3, "along b": 3.9, "at 20° from the normal to the ab plane": 14}, "hole_mass_within_layers_mₑ": 4.1, "hole_density_of_states_mass_mₑ": 6.1, "effective_density_of_valence_states_at_300_K_per_cm3": 3.8e+20, "distance_to_the_next_valence_band_of_its_spin_eV": 0.04}, "ground_state": {"method": "r²SCAN+U+rVV10", "program": "dft", "energy_above_hull_meV_per_atom": 24, "magnetic_order": "antiferromagnetic"}, "notes_on_the_results": {"notes": ["The magnetic cell is twice as large as the crystal's primitive cell. That folds the bands, so the next band can be the same one, brought from another wavevector.", "The remaining notes are on the crystal's structure and ground state.", "A U works against bonds between atoms of Mo or W, and favours moments in their place. In this crystal, atoms of Mo or W have moments, and their polyhedra share edges or faces. Not all such neighbours really bond. But if these do, their moments, their couplings and the gap may be false, and a form with shorter bonds may be more stable.", "The gap in r²SCAN+U+rVV10 may be too narrow, but a U on Mo or W can also open a gap in a crystal that is really a metal."], "on_the_method": {"known_error": "We have no test on magnets or on bands as narrow as its electrons' and holes', whose masses depend strongly on the functional and the U, and whose real carriers often hop as small polarons."}}, "run_times": {"this_property": ["r²SCAN+U+rVV10 single point with band energies, 9 runs (24 atoms, 96 k-points, spin-polarised): from 20 s (bands at 1 k-point) to 1.8 min (bands at 160 k-points) on 16 vCPUs, summing to 8.9 min.", "BoltzTraP2, band interpolation and Boltzmann transport (24 atoms, 24 bands, 581 irreducible k-points): 9 s on 4 vCPUs (AMD EPYC).", "Together these used 2.4 vCPU-hours."]}}